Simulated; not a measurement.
{"material": "TiAl on 4H-SiC(0001)", "family": "contacts to silicon carbide", "design": {"semiconductor": "4H-SiC", "face": "(0001)", "contact": "TiAl"}, "name": "TiAl on 4H-SiC(0001)", "semiconductor": "4H-SiC", "semiconductor_face": "(0001)", "contact": "TiAl", "contact_structure": "L1₀", "contact_space_group": "P4/mmm", "spin": "none, so any magnetic order is left out", "terminating_element": null, "segregated_element": null, "method": "Periodic cells of alternating semiconductor and contact, each with two interfaces and its own orientation of the contact, which takes the strain. The learned potential PET-MAD chose each cell's endings and arrangement. Our DFT code then relaxed all but the semiconductor's middle in r²SCAN (PAW, 480 eV). A barrier joins r²SCAN's Fermi level to the bulk's HSE06 band edges through the electrostatic potential in that middle, with spin–orbit coupling in the valence edge. It is the named face's, and the interface energy is the mean of that face's and the opposite one's. The interface energy is against the bulk semiconductor and the strained contact, whose strain energy is the learned potential's, at the chemical potentials given, and against the pure element for any added atoms. A relaxation has settled once its forces are under 0.12 eV/Å and the next step promises under 0.03 eV, or once they are under 0.35 eV/Å and two steps have gained under 0.03 eV.", "check_against_measurements": {"summary": "This method failed its comparison with measurements on such contacts. Against 8 published barriers of cleanly laid or reacted contacts on bare 6H-SiC, it was 0.39 eV off (root mean square), and 0.18 eV too high on average. Seven more, on oxygen-covered 3C-SiC, were 0.71 eV too low. Over all 15, the difference between two contacts was 0.51 eV off, which is worse than the 0.41 eV of predicting none, and had the right sign in only 12 of 23 pairs that differ by 0.2 eV or more. Most compounds, and interface energies, are unchecked. The calculated gaps are 0.11 to 0.14 eV under the measured ones in Hara's thesis (Kyoto University). So these values are this method's, and aren't known to be a real contact's.", "properties": {}}, "notes": ["on this polar face the barrier is rough, as the potential's slope in the semiconductor's middle is followed in a straight line to the face", "every interface is clean and at 0 K; the search lets the outer 3 to 4 Å of each crystal mix, which for a reactive metal can take up most or all of the contact, as that may be only 11 Å thick", "the search is short and can miss the lowest arrangement, and the barriers have no image lowering or band bending", "the k-mesh is shifted to leave out the zone's centre, so states at a band's very edge aren't sampled; a negative barrier means that the Fermi level lies in the band, and its size is rough", "VASP supplied the band edges' small steps from the k-mesh to the true extrema, and the spin–orbit shift", "the search could add or remove outer atoms, so the element that meets the contact needn't be the one that usually ends this face"], "electron_barrier_eV": 0.97, "hole_barrier_eV": 2.17, "hse06_band_gap_eV": 3.14, "interface_energy_J_per_m2": 0.81, "values_are": "means over the cells", "cells_without_a_result": 0, "barrier_standard_error_eV": 0.19, "barrier_standard_error_is": "from the 0.27 eV by which such a contact's cells usually scatter", "chemical_potentials_against_the_elements_eV": {"Si": -0.36, "C": -0.36, "Ti": -0.45, "Al": -0.45}, "cells": [{"contact_face": "(001)", "contact_strains_percent": [-1.5, -5.2], "area_angstrom2": 73.7, "formula": "C81Al30Si81Ti38", "electron_barrier_eV": 0.91, "hole_barrier_eV": 2.23, "interface_energy_J_per_m2": 0.75, "rough_electron_barrier_at_the_opposite_face_eV": 0.5, "k_mesh": [6, 2, 1], "largest_force_eV_per_angstrom": 0.108, "relaxation_settled": true, "thickest_mixed_layer_angstrom": 0.0, "contact_atoms": 68, "contact_atoms_over_3.6_angstrom_from_the_semiconductors": 50, "structure_from_the_learned_potential": {"lattice_angstrom": [[0.0, 5.327, 0.0], [-13.841, -2.664, 0.0], [1.844, -0.868, 37.215]], "species": ["Al", "Al", "Al", "Al", "Al", "Al", "Al", "Al", "Al", "Al", "Ti", "Ti", "Ti", "Ti", "Ti", "Ti", "Ti", "Ti", "Ti", "C", "C", "C", "C", "C", "C", "C", "C", "C", "Si", "Si", "Si", "Si", "Si", "Si", "Si", "Si", "Si", "C", "C", "C", "C", "C", "C", "C", "C", "C", "Si", "Si", "Si", "Si", "Si", "Si", "Si", "Si", "Si", "C", "C", "C", "C", "C", "C", "C", "C", "C", "Si", "Si", "Si", "Si", "Si", "Si", "Si", "Si", "Si", "C", "C", "C", "C", "C", "C", "C", "C", "C", "Si", "Si", "Si", "Si", "Si", "Si", "Si", "Si", "Si", "C", "C", "C", "C", "C", "C", "C", "C", "C", "Si", "Si", "Si", "Si", "Si", "Si", "Si", "Si", "Si", "C", "C", "C", "C", "C", "C", "C", "C", "C", "Si", "Si", "Si", "Si", "Si", "Si", "Si", "Si", "Si", "C", "C", "C", "C", "C", "C", "C", "C", "C", "Si", "Si", "Si", "Si", "Si", "Si", "Si", "Si", "Si", "C", "C", "C", "C", "C", "C", "C", "C", "C", "Si", "Si", "Si", "Si", "Si", "Si", "Si", "Si", "Si", "C", "C", "C", "C", "C", "C", "C", "C", "C", "Si", "Si", "Si", "Si", "Si", "Si", "Si", "Si", "Si", "Ti", "Ti", "Ti", "Ti", "Ti", "Ti", "Ti", "Ti", "Ti", "Al", "Al", "Al", "Al", "Al", "Al", "Al", "Al", "Al", "Al", "Ti", "Ti", "Ti", "Ti", "Ti", "Ti", "Ti", "Ti", "Ti", "Ti", "Al", "Al", "Al", "Al", "Al", "Al", "Al", "Al", "Al", "Al", "Ti", "Ti", "Ti", "Ti", "Ti", "Ti", "Ti", "Ti", "Ti", "Ti"], "cartesian_positions_angstrom": [[-5.665, -0.48, -14.169], [-11.225, 2.186, -14.17], [-8.391, -0.509, -14.18], [-8.502, 2.157, -14.18], [-5.752, 2.151, -14.157], [-11.138, -0.513, -14.159], [-2.914, -0.461, -14.14], [-0.135, 4.867, -14.139], [-2.94, 2.165, -14.127], [-0.106, 2.166, -14.127], [-1.533, 0.881, -12.021], [-12.384, -1.78, -12.014], [-4.523, 0.883, -12.014], [-9.359, -1.785, -11.967], [-7.552, 0.877, -11.966], [-6.231, 3.533, -11.87], [-10.688, 0.868, -11.867], [-3.094, 3.533, -11.8], [-13.827, 0.869, -11.798], [-4.616, 2.661, -10.415], [-12.302, -0.003, -10.416], [-9.225, -0.007, -10.419], [-7.692, 2.658, -10.418], [-1.538, 2.662, -10.41], [-6.148, -0.004, -10.408], [-10.768, 2.66, -10.407], [-3.075, 0.002, -10.397], [-13.842, -2.661, -10.397], [-9.212, 1.772, -9.75], [-6.141, 1.764, -9.747], [-7.703, -0.892, -9.75], [-10.774, -0.9, -9.747], [-3.072, 1.761, -9.74], [-13.842, -0.903, -9.739], [-4.622, -0.88, -9.738], [-12.294, 1.784, -9.739], [-1.537, 4.454, -9.732], [-9.228, 1.772, -7.878], [-6.152, 1.773, -7.876], [-10.766, -0.89, -7.876], [-7.69, -0.892, -7.878], [-4.614, 4.437, -7.871], [-3.077, 1.776, -7.871], [-13.842, -0.888, -7.871], [-12.304, 1.774, -7.872], [-1.538, 4.439, -7.867], [-7.69, 0.885, -7.236], [-9.227, 3.548, -7.236], [-10.764, 0.885, -7.235], [-6.153, 3.548, -7.235], [-12.302, -1.777, -7.232], [-13.84, 0.886, -7.231], [-4.614, 0.886, -7.232], [-3.076, 3.55, -7.231], [-1.539, 0.889, -7.229], [-1.538, 0.888, -5.351], [-12.302, -1.777, -5.352], [-13.84, 0.888, -5.352], [-9.227, -1.777, -5.355], [-10.764, 0.887, -5.355], [-6.152, 3.551, -5.355], [-7.688, 0.886, -5.356], [-3.077, 3.552, -5.352], [-4.614, 0.887, -5.353], [-13.84, -0.888, -4.718], [-10.764, -0.889, -4.719], [-12.302, 1.774, -4.719], [-7.69, -0.889, -4.72], [-9.226, 1.774, -4.72], [-4.615, 4.439, -4.718], [-6.152, 1.775, -4.719], [-1.538, 4.438, -4.718], [-3.076, 1.776, -4.718], [-13.841, -0.888, -2.836], [-10.765, -0.888, -2.836], [-12.303, 1.776, -2.836], [-7.69, -0.888, -2.836], [-9.227, 1.776, -2.836], [-4.614, 4.44, -2.836], [-6.152, 1.776, -2.836], [-1.538, 4.44, -2.836], [-3.076, 1.776, -2.836], [-12.303, 0.0, -2.205], [-9.227, 0.0, -2.205], [-10.765, 2.664, -2.205], [-6.152, 0.0, -2.205], [-7.69, 2.664, -2.205], [-3.076, 0.0, -2.205], [-4.614, 2.664, -2.205], [0.0, 0.0, -2.205], [-1.538, 2.664, -2.205], [-12.303, 0.0, -0.312], [-9.227, 0.0, -0.312], [-10.765, 2.664, -0.312], [-6.152, 0.0, -0.312], [-7.69, 2.664, -0.312], [-3.076, 0.0, -0.312], [-4.614, 2.664, -0.312], [0.0, 0.0, -0.312], [-1.538, 2.664, -0.312], [-13.841, -0.888, 0.312], [-10.765, -0.888, 0.312], [-12.303, 1.776, 0.312], [-7.69, -0.888, 0.312], [-9.227, 1.776, 0.312], [-4.614, 4.44, 0.312], [-6.152, 1.776, 0.312], [-1.538, 4.44, 0.312], [-3.076, 1.776, 0.312], [-13.841, -0.888, 2.199], [-10.765, -0.888, 2.199], [-12.303, 1.776, 2.199], [-7.69, -0.888, 2.199], [-9.227, 1.776, 2.199], [-4.614, 4.44, 2.199], [-6.152, 1.776, 2.199], [-1.538, 4.44, 2.199], [-3.076, 1.776, 2.199], [-1.538, 0.888, 2.83], [-12.303, -1.776, 2.83], [-13.841, 0.888, 2.83], [-9.227, -1.776, 2.83], [-10.765, 0.888, 2.83], [-6.152, 3.552, 2.83], [-7.69, 0.888, 2.83], [-3.076, 3.552, 2.83], [-4.614, 0.888, 2.83], [-1.537, 0.889, 4.732], [-12.303, -1.774, 4.732], [-13.841, 0.889, 4.73], [-9.227, -1.774, 4.732], [-10.765, 0.889, 4.73], [-6.152, 3.553, 4.732], [-7.688, 0.889, 4.73], [-3.076, 3.553, 4.731], [-4.612, 0.888, 4.731], [-13.841, -0.885, 5.347], [-10.765, -0.885, 5.347], [-12.303, 1.776, 5.343], [-7.689, -0.886, 5.346], [-9.227, 1.776, 5.342], [-4.613, 4.441, 5.346], [-6.15, 1.776, 5.345], [-1.538, 4.44, 5.345], [-3.075, 1.777, 5.346], [-9.226, 1.776, 7.242], [-12.301, 1.777, 7.243], [-1.534, 4.439, 7.246], [-6.153, 1.776, 7.246], [-3.078, 1.777, 7.248], [-7.686, -0.885, 7.249], [-4.609, 4.441, 7.248], [-13.842, -0.885, 7.25], [-10.764, -0.885, 7.25], [-10.763, 2.664, 7.856], [-13.837, 2.665, 7.859], [-7.692, 2.665, 7.86], [-4.618, 2.664, 7.864], [-3.069, 0.001, 7.864], [-6.145, 0.001, 7.868], [-1.542, 2.665, 7.868], [-9.224, 0.002, 7.87], [-12.304, 0.003, 7.87], [-10.768, 2.667, 9.762], [-13.834, 2.665, 9.766], [-7.701, 2.665, 9.766], [-4.632, 2.662, 9.773], [-3.062, -0.002, 9.772], [-6.138, -0.001, 9.778], [-1.556, 2.663, 9.778], [-9.222, 0.004, 9.778], [-12.314, 0.004, 9.778], [-10.767, -0.894, 10.365], [-9.237, 1.789, 10.368], [-1.517, 4.441, 10.368], [-6.175, 1.777, 10.369], [-12.297, 1.789, 10.368], [-3.104, 1.77, 10.37], [-4.588, 4.434, 10.37], [-7.672, -0.896, 10.371], [-0.021, 1.768, 10.372], [-9.182, -0.001, 12.234], [-12.344, -0.0, 12.235], [-6.013, 0.001, 12.285], [-1.672, 2.666, 12.285], [-2.916, 0.006, 12.336], [-4.765, 2.671, 12.336], [-13.741, 2.674, 12.383], [-7.78, 2.675, 12.383], [-10.761, 2.673, 12.395], [-3.869, 1.298, 14.562], [-3.797, 3.96, 14.563], [-1.102, 1.29, 14.574], [-6.566, 3.951, 14.574], [-12.158, -1.371, 14.578], [-9.357, -1.371, 14.577], [-1.048, 3.989, 14.582], [-6.62, 1.324, 14.581], [-9.374, 1.343, 14.585], [-12.139, 1.345, 14.586], [-13.5, -0.019, 16.709], [-2.403, 2.64, 16.703], [-5.165, 2.638, 16.687], [-7.955, 2.643, 16.676], [-10.756, 2.647, 16.677], [-13.552, 2.645, 16.685], [-2.491, -0.024, 16.69], [-5.253, -0.026, 16.696], [-8.008, -0.022, 16.705], [-10.758, -0.018, 16.7], [-12.139, -1.355, 18.822], [-1.062, 1.307, 18.826], [-3.827, 1.305, 18.813], [-6.6, 1.309, 18.802], [-9.374, 1.316, 18.806], [-12.139, 1.32, 18.821], [-1.06, 3.981, 18.826], [-3.825, 3.974, 18.813], [-6.598, 3.969, 18.802], [-9.373, -1.358, 18.807], [-13.518, -0.018, 20.947], [-2.423, 2.641, 20.93], [-5.172, 2.636, 20.906], [-7.935, 2.637, 20.923], [-10.722, 2.644, 20.956], [-13.521, 2.647, 20.973], [-2.479, -0.022, 20.959], [-5.266, -0.028, 20.925], [-8.027, -0.027, 20.901], [-10.774, -0.021, 20.928]]}, "structure_relaxed_in_r2scan": {"lattice_angstrom": [[0.0, 5.327, 0.0], [-13.841, -2.664, 0.0], [1.86, -0.874, 37.074]], "species": ["Al", "Al", "Al", "Al", "Al", "Al", "Al", "Al", "Al", "Al", "Ti", "Ti", "Ti", "Ti", "Ti", "Ti", "Ti", "Ti", "Ti", "C", "C", "C", "C", "C", "C", "C", "C", "C", "Si", "Si", "Si", "Si", "Si", "Si", "Si", "Si", "Si", "C", "C", "C", "C", "C", "C", "C", "C", "C", "Si", "Si", "Si", "Si", "Si", "Si", "Si", "Si", "Si", "C", "C", "C", "C", "C", "C", "C", "C", "C", "Si", "Si", "Si", "Si", "Si", "Si", "Si", "Si", "Si", "C", "C", "C", "C", "C", "C", "C", "C", "C", "Si", "Si", "Si", "Si", "Si", "Si", "Si", "Si", "Si", "C", "C", "C", "C", "C", "C", "C", "C", "C", "Si", "Si", "Si", "Si", "Si", "Si", "Si", "Si", "Si", "C", "C", "C", "C", "C", "C", "C", "C", "C", "Si", "Si", "Si", "Si", "Si", "Si", "Si", "Si", "Si", "C", "C", "C", "C", "C", "C", "C", "C", "C", "Si", "Si", "Si", "Si", "Si", "Si", "Si", "Si", "Si", "C", "C", "C", "C", "C", "C", "C", "C", "C", "Si", "Si", "Si", "Si", "Si", "Si", "Si", "Si", "Si", "C", "C", "C", "C", "C", "C", "C", "C", "C", "Si", "Si", "Si", "Si", "Si", "Si", "Si", "Si", "Si", "Ti", "Ti", "Ti", "Ti", "Ti", "Ti", "Ti", "Ti", "Ti", "Al", "Al", "Al", "Al", "Al", "Al", "Al", "Al", "Al", "Al", "Ti", "Ti", "Ti", "Ti", "Ti", "Ti", "Ti", "Ti", "Ti", "Ti", "Al", "Al", "Al", "Al", "Al", "Al", "Al", "Al", "Al", "Al", "Ti", "Ti", "Ti", "Ti", "Ti", "Ti", "Ti", "Ti", "Ti", "Ti"], "cartesian_positions_angstrom": [[-5.652, -0.476, -14.107], [-11.265, 2.187, -14.105], [-8.401, -0.506, -14.095], [-8.517, 2.158, -14.096], [-5.74, 2.153, -14.089], [-11.178, -0.509, -14.086], [-2.908, -0.452, -14.112], [-0.166, 4.875, -14.112], [-2.939, 2.161, -14.088], [-0.137, 2.162, -14.088], [-1.537, 0.883, -11.958], [-12.365, -1.781, -11.942], [-4.549, 0.884, -11.942], [-9.32, -1.779, -11.895], [-7.592, 0.884, -11.897], [-6.229, 3.546, -11.841], [-10.683, 0.883, -11.841], [-3.104, 3.544, -11.805], [-13.809, 0.882, -11.806], [-4.616, 2.656, -10.392], [-12.297, -0.007, -10.392], [-9.22, -0.005, -10.392], [-7.693, 2.658, -10.393], [-1.536, 2.656, -10.394], [-6.146, -0.001, -10.396], [-10.768, 2.663, -10.396], [-3.073, 0.005, -10.401], [-13.841, -2.659, -10.401], [-9.218, 1.775, -9.754], [-6.143, 1.769, -9.752], [-7.695, -0.889, -9.755], [-10.77, -0.895, -9.752], [-3.072, 1.766, -9.752], [-13.842, -0.897, -9.752], [-4.617, -0.882, -9.76], [-12.296, 1.782, -9.759], [-1.536, 4.45, -9.763], [-9.227, 1.774, -7.873], [-6.151, 1.774, -7.871], [-10.763, -0.89, -7.871], [-7.686, -0.89, -7.873], [-4.611, 4.438, -7.877], [-3.075, 1.775, -7.871], [-13.84, -0.889, -7.871], [-12.303, 1.775, -7.877], [-1.536, 4.439, -7.879], [-7.689, 0.886, -7.241], [-9.226, 3.55, -7.241], [-10.765, 0.886, -7.242], [-6.149, 3.55, -7.242], [-12.302, -1.776, -7.241], [-13.84, 0.887, -7.244], [-4.612, 0.887, -7.241], [-3.074, 3.551, -7.244], [-1.537, 0.887, -7.241], [-1.538, 0.887, -5.351], [-12.302, -1.777, -5.35], [-13.841, 0.888, -5.353], [-9.226, -1.776, -5.35], [-10.765, 0.888, -5.352], [-6.15, 3.551, -5.351], [-7.69, 0.887, -5.35], [-3.075, 3.552, -5.353], [-4.614, 0.887, -5.351], [-13.841, -0.888, -4.722], [-10.765, -0.888, -4.722], [-12.304, 1.775, -4.722], [-7.688, -0.889, -4.722], [-9.228, 1.776, -4.722], [-4.613, 4.439, -4.722], [-6.152, 1.775, -4.722], [-1.538, 4.439, -4.722], [-3.076, 1.776, -4.722], [-13.841, -0.888, -2.836], [-10.765, -0.888, -2.836], [-12.303, 1.776, -2.836], [-7.69, -0.888, -2.836], [-9.227, 1.776, -2.836], [-4.614, 4.44, -2.836], [-6.152, 1.776, -2.836], [-1.538, 4.44, -2.836], [-3.076, 1.776, -2.836], [-12.303, 0.0, -2.205], [-9.227, 0.0, -2.205], [-10.765, 2.664, -2.205], [-6.152, 0.0, -2.205], [-7.69, 2.664, -2.205], [-3.076, 0.0, -2.205], [-4.614, 2.664, -2.205], [0.0, 0.0, -2.205], [-1.538, 2.664, -2.205], [-12.303, 0.0, -0.312], [-9.227, 0.0, -0.312], [-10.765, 2.664, -0.312], [-6.152, 0.0, -0.312], [-7.69, 2.664, -0.312], [-3.076, 0.0, -0.312], [-4.614, 2.664, -0.312], [0.0, 0.0, -0.312], [-1.538, 2.664, -0.312], [-13.841, -0.888, 0.312], [-10.765, -0.888, 0.312], [-12.303, 1.776, 0.312], [-7.69, -0.888, 0.312], [-9.227, 1.776, 0.312], [-4.614, 4.44, 0.312], [-6.152, 1.776, 0.312], [-1.538, 4.44, 0.312], [-3.076, 1.776, 0.312], [-13.841, -0.888, 2.199], [-10.765, -0.888, 2.199], [-12.303, 1.776, 2.199], [-7.69, -0.888, 2.199], [-9.227, 1.776, 2.199], [-4.614, 4.44, 2.199], [-6.152, 1.776, 2.199], [-1.538, 4.44, 2.199], [-3.076, 1.776, 2.199], [-1.538, 0.888, 2.83], [-12.303, -1.776, 2.83], [-13.841, 0.888, 2.83], [-9.227, -1.776, 2.83], [-10.765, 0.888, 2.83], [-6.152, 3.552, 2.83], [-7.69, 0.888, 2.83], [-3.076, 3.552, 2.83], [-4.614, 0.888, 2.83], [-1.539, 0.889, 4.726], [-12.304, -1.776, 4.729], [-13.841, 0.888, 4.724], [-9.229, -1.775, 4.729], [-10.766, 0.887, 4.725], [-6.153, 3.552, 4.726], [-7.692, 0.888, 4.724], [-3.076, 3.552, 4.724], [-4.616, 0.888, 4.724], [-13.842, -0.886, 5.352], [-10.767, -0.886, 5.355], [-12.304, 1.774, 5.35], [-7.691, -0.886, 5.353], [-9.229, 1.774, 5.35], [-4.614, 4.44, 5.349], [-6.154, 1.775, 5.348], [-1.538, 4.439, 5.348], [-3.078, 1.776, 5.348], [-9.231, 1.773, 7.242], [-12.302, 1.773, 7.241], [-1.536, 4.438, 7.238], [-6.156, 1.774, 7.238], [-3.081, 1.776, 7.239], [-7.69, -0.885, 7.248], [-4.612, 4.441, 7.24], [-13.844, -0.884, 7.246], [-10.766, -0.883, 7.252], [-10.767, 2.665, 7.867], [-13.838, 2.664, 7.864], [-7.695, 2.663, 7.865], [-4.622, 2.664, 7.866], [-3.07, -0.0, 7.866], [-6.147, 0.001, 7.877], [-1.546, 2.664, 7.875], [-9.226, 0.001, 7.889], [-12.308, 0.001, 7.888], [-10.766, 2.664, 9.752], [-13.831, 2.662, 9.749], [-7.702, 2.662, 9.75], [-4.635, 2.662, 9.754], [-3.057, -0.002, 9.754], [-6.133, -0.001, 9.772], [-1.561, 2.662, 9.769], [-9.221, 0.001, 9.793], [-12.315, 0.001, 9.79], [-10.77, -0.904, 10.41], [-9.237, 1.796, 10.399], [-1.513, 4.445, 10.387], [-6.179, 1.783, 10.388], [-12.295, 1.795, 10.398], [-3.114, 1.768, 10.384], [-4.579, 4.431, 10.385], [-7.663, -0.904, 10.398], [-0.032, 1.76, 10.394], [-9.168, 0.0, 12.25], [-12.386, 0.0, 12.252], [-6.019, 0.005, 12.27], [-1.677, 2.668, 12.271], [-2.951, 0.006, 12.309], [-4.739, 2.669, 12.315], [-13.762, 2.668, 12.363], [-7.763, 2.667, 12.368], [-10.762, 2.669, 12.391], [-3.869, 1.296, 14.543], [-3.786, 3.958, 14.542], [-1.089, 1.288, 14.549], [-6.57, 3.952, 14.554], [-12.143, -1.376, 14.573], [-9.357, -1.376, 14.576], [-1.022, 3.977, 14.556], [-6.63, 1.318, 14.562], [-9.377, 1.34, 14.587], [-12.118, 1.338, 14.585], [-13.473, -0.022, 16.696], [-2.37, 2.639, 16.668], [-5.136, 2.64, 16.663], [-7.935, 2.644, 16.662], [-10.752, 2.646, 16.656], [-13.567, 2.643, 16.654], [-2.522, -0.025, 16.662], [-5.292, -0.026, 16.677], [-8.03, -0.022, 16.7], [-10.749, -0.02, 16.717], [-12.137, -1.361, 18.774], [-1.062, 1.302, 18.766], [-3.827, 1.305, 18.765], [-6.595, 1.31, 18.771], [-9.366, 1.318, 18.778], [-12.138, 1.321, 18.774], [-1.063, 3.981, 18.765], [-3.828, 3.974, 18.765], [-6.596, 3.971, 18.771], [-9.367, -1.358, 18.778], [-13.52, -0.019, 20.821], [-2.391, 2.642, 20.836], [-5.122, 2.64, 20.856], [-7.893, 2.641, 20.881], [-10.697, 2.645, 20.902], [-13.52, 2.644, 20.904], [-2.504, -0.021, 20.894], [-5.303, -0.024, 20.883], [-8.066, -0.023, 20.866], [-10.8, -0.019, 20.834]]}}, {"contact_face": "(001)", "contact_strains_percent": [-4.2, -5.2], "area_angstrom2": 57.4, "formula": "C63Al24Si64Ti30", "electron_barrier_eV": 1.03, "hole_barrier_eV": 2.11, "interface_energy_J_per_m2": 0.86, "rough_electron_barrier_at_the_opposite_face_eV": 0.58, "k_mesh": [6, 4, 1], "largest_force_eV_per_angstrom": 0.066, "relaxation_settled": true, "thickest_mixed_layer_angstrom": 0.7, "contact_atoms": 54, "contact_atoms_over_3.6_angstrom_from_the_semiconductors": 36, "structure_from_the_learned_potential": {"lattice_angstrom": [[0.0, 5.327, 0.0], [-10.765, -2.664, 0.0], [2.709, 1.842, 37.333]], "species": ["Al", "Al", "Al", "Al", "Al", "Al", "Al", "Al", "Ti", "Ti", "Ti", "Ti", "Ti", "Ti", "Ti", "C", "C", "C", "C", "C", "C", "C", "Si", "Si", "Si", "Si", "Si", "Si", "Si", "C", "C", "C", "C", "C", "C", "C", "Si", "Si", "Si", "Si", "Si", "Si", "Si", "C", "C", "C", "C", "C", "C", "C", "Si", "Si", "Si", "Si", "Si", "Si", "Si", "C", "C", "C", "C", "C", "C", "C", "Si", "Si", "Si", "Si", "Si", "Si", "Si", "C", "C", "C", "C", "C", "C", "C", "Si", "Si", "Si", "Si", "Si", "Si", "Si", "C", "C", "C", "C", "C", "C", "C", "Si", "Si", "Si", "Si", "Si", "Si", "Si", "C", "C", "C", "C", "C", "C", "C", "Si", "Si", "Si", "Si", "Si", "Si", "Si", "C", "C", "C", "C", "C", "C", "C", "Si", "Si", "Si", "Si", "Si", "Si", "Si", "C", "C", "C", "C", "C", "C", "C", "Si", "Si", "Si", "Si", "Si", "Si", "Si", "Ti", "Ti", "Ti", "Ti", "Ti", "Ti", "Ti", "Si", "Al", "Al", "Al", "Al", "Al", "Al", "Al", "Al", "Ti", "Ti", "Ti", "Ti", "Ti", "Ti", "Ti", "Ti", "Al", "Al", "Al", "Al", "Al", "Al", "Al", "Al", "Ti", "Ti", "Ti", "Ti", "Ti", "Ti", "Ti", "Ti"], "cartesian_positions_angstrom": [[-0.606, 4.853, -14.176], [-8.646, -0.473, -14.176], [-0.545, 2.163, -14.171], [-8.706, 2.163, -14.17], [-3.277, -0.454, -14.147], [-5.973, -0.454, -14.146], [-3.251, 2.165, -14.138], [-5.993, 2.167, -14.137], [-4.616, 0.889, -12.006], [-7.586, 0.885, -11.995], [-1.644, 0.885, -11.988], [-10.644, 0.872, -11.92], [-9.341, -1.792, -11.912], [-3.038, 3.527, -11.819], [-6.185, 3.528, -11.815], [-4.614, 2.663, -10.414], [-7.693, 2.662, -10.415], [-1.536, 2.66, -10.415], [-0.003, 5.322, -10.408], [-9.225, -0.006, -10.408], [-3.076, -0.001, -10.397], [-6.152, -0.001, -10.397], [-9.215, 1.769, -9.745], [-0.012, 1.769, -9.745], [-1.524, 4.442, -9.742], [-7.701, -0.884, -9.74], [-3.08, 1.762, -9.738], [-6.148, 1.762, -9.738], [-4.613, -0.878, -9.735], [-10.767, -0.891, -7.875], [-9.228, 1.773, -7.875], [-1.537, 4.436, -7.873], [-3.076, 1.775, -7.87], [-7.692, -0.891, -7.872], [-4.614, -0.89, -7.869], [-6.152, 1.776, -7.871], [-10.764, 0.884, -7.234], [-9.229, -1.779, -7.234], [-7.69, 0.886, -7.233], [-1.538, 0.885, -7.232], [-3.075, 3.55, -7.232], [-6.153, 3.55, -7.232], [-4.614, 0.887, -7.231], [-1.538, 0.887, -5.352], [-9.227, -1.777, -5.352], [-10.765, 0.887, -5.352], [-6.152, 3.551, -5.352], [-7.689, 0.887, -5.352], [-3.076, 3.551, -5.351], [-4.614, 0.888, -5.352], [-10.765, -0.889, -4.718], [-7.69, -0.889, -4.718], [-9.228, 1.775, -4.718], [-4.614, -0.888, -4.717], [-6.152, 1.776, -4.717], [-1.538, 4.438, -4.718], [-3.076, 1.775, -4.717], [-10.765, -0.888, -2.836], [-7.69, -0.888, -2.836], [-9.227, 1.776, -2.836], [-4.614, -0.888, -2.836], [-6.152, 1.776, -2.836], [-1.538, 4.44, -2.836], [-3.076, 1.776, -2.836], [-9.227, 0.0, -2.205], [-6.152, 0.0, -2.205], [-7.69, 2.664, -2.205], [-3.076, 0.0, -2.205], [-4.614, 2.664, -2.205], [0.0, 0.0, -2.205], [-1.538, 2.664, -2.205], [-9.227, 0.0, -0.312], [-6.152, 0.0, -0.312], [-7.69, 2.664, -0.312], [-3.076, 0.0, -0.312], [-4.614, 2.664, -0.312], [0.0, 0.0, -0.312], [-1.538, 2.664, -0.312], [-10.765, -0.888, 0.312], [-7.69, -0.888, 0.312], [-9.227, 1.776, 0.312], [-4.614, -0.888, 0.312], [-6.152, 1.776, 0.312], [-1.538, 4.44, 0.312], [-3.076, 1.776, 0.312], [-10.765, -0.888, 2.199], [-7.69, -0.888, 2.199], [-9.227, 1.776, 2.199], [-4.614, -0.888, 2.199], [-6.152, 1.776, 2.199], [-1.538, 4.44, 2.199], [-3.076, 1.776, 2.199], [-1.538, 0.888, 2.83], [-9.227, -1.776, 2.83], [-10.765, 0.888, 2.83], [-6.152, 3.552, 2.83], [-7.69, 0.888, 2.83], [-3.076, 3.552, 2.83], [-4.614, 0.888, 2.83], [-1.543, 0.89, 4.73], [-9.226, -1.769, 4.726], [-10.766, 0.894, 4.726], [-6.148, 3.551, 4.738], [-7.685, 0.89, 4.73], [-3.078, 3.551, 4.738], [-4.614, 0.885, 4.738], [-10.769, -0.883, 5.331], [-7.686, -0.885, 5.344], [-9.224, 1.781, 5.331], [-4.614, -0.89, 5.363], [-6.147, 1.775, 5.354], [-1.541, 4.442, 5.344], [-3.081, 1.775, 5.355], [-9.218, 1.781, 7.221], [-0.007, 1.781, 7.222], [-7.688, -0.884, 7.244], [-1.538, 4.444, 7.244], [-3.083, 1.776, 7.264], [-6.141, 1.774, 7.263], [-4.612, -0.892, 7.28], [-10.753, 2.669, 7.83], [-9.238, 0.006, 7.83], [-7.681, 2.664, 7.852], [-1.543, 2.665, 7.854], [-3.071, 0.001, 7.888], [-6.154, -0.001, 7.888], [-4.613, 2.663, 7.911], [-10.731, 2.662, 9.722], [-9.266, -0.001, 9.722], [-7.674, 2.66, 9.755], [-1.558, 2.661, 9.757], [-6.165, -0.004, 9.816], [-3.067, -0.004, 9.816], [-4.616, 2.659, 9.85], [-9.197, 1.76, 10.319], [-0.032, 1.76, 10.32], [-7.753, -0.9, 10.326], [-1.477, 4.429, 10.329], [-6.166, 1.768, 10.415], [-3.063, 1.767, 10.417], [-4.616, -0.871, 10.454], [-9.488, 0.043, 12.268], [-10.494, 2.705, 12.27], [-7.637, 2.7, 12.313], [-1.583, 2.701, 12.314], [-4.61, 2.655, 12.43], [-6.886, 0.07, 12.474], [-2.324, 0.07, 12.487], [-4.607, -0.031, 12.918], [-8.647, -1.3, 14.53], [-0.565, 4.027, 14.531], [-8.641, 1.378, 14.538], [-0.572, 1.378, 14.54], [-5.987, -1.346, 14.642], [-3.228, 3.981, 14.644], [-5.977, 1.407, 14.659], [-3.236, 1.407, 14.661], [-9.968, 0.035, 16.7], [-1.876, 2.698, 16.747], [-4.604, 2.698, 16.708], [-7.335, 2.698, 16.745], [-10.012, 2.698, 16.705], [-1.916, 0.034, 16.727], [-4.604, 0.033, 16.786], [-7.296, 0.034, 16.725], [-8.651, -1.295, 18.872], [-0.566, 1.37, 18.88], [-3.253, 1.373, 18.886], [-5.952, 1.37, 18.878], [-8.65, 1.363, 18.872], [-0.565, 4.028, 18.881], [-3.253, 4.024, 18.886], [-5.953, -1.303, 18.878], [-9.957, 0.032, 21.045], [-1.913, 2.698, 21.058], [-4.634, 2.696, 21.052], [-7.34, 2.694, 21.006], [-10.022, 2.696, 21.01], [-1.914, 0.033, 21.03], [-4.574, 0.032, 21.002], [-7.255, 0.031, 21.013]]}, "structure_relaxed_in_r2scan": {"lattice_angstrom": [[0.0, 5.327, 0.0], [-10.765, -2.664, 0.0], [2.705, 1.844, 37.224]], "species": ["Al", "Al", "Al", "Al", "Al", "Al", "Al", "Al", "Ti", "Ti", "Ti", "Ti", "Ti", "Ti", "Ti", "C", "C", "C", "C", "C", "C", "C", "Si", "Si", "Si", "Si", "Si", "Si", "Si", "C", "C", "C", "C", "C", "C", "C", "Si", "Si", "Si", "Si", "Si", "Si", "Si", "C", "C", "C", "C", "C", "C", "C", "Si", "Si", "Si", "Si", "Si", "Si", "Si", "C", "C", "C", "C", "C", "C", "C", "Si", "Si", "Si", "Si", "Si", "Si", "Si", "C", "C", "C", "C", "C", "C", "C", "Si", "Si", "Si", "Si", "Si", "Si", "Si", "C", "C", "C", "C", "C", "C", "C", "Si", "Si", "Si", "Si", "Si", "Si", "Si", "C", "C", "C", "C", "C", "C", "C", "Si", "Si", "Si", "Si", "Si", "Si", "Si", "C", "C", "C", "C", "C", "C", "C", "Si", "Si", "Si", "Si", "Si", "Si", "Si", "C", "C", "C", "C", "C", "C", "C", "Si", "Si", "Si", "Si", "Si", "Si", "Si", "Ti", "Ti", "Ti", "Ti", "Ti", "Ti", "Ti", "Si", "Al", "Al", "Al", "Al", "Al", "Al", "Al", "Al", "Ti", "Ti", "Ti", "Ti", "Ti", "Ti", "Ti", "Ti", "Al", "Al", "Al", "Al", "Al", "Al", "Al", "Al", "Ti", "Ti", "Ti", "Ti", "Ti", "Ti", "Ti", "Ti"], "cartesian_positions_angstrom": [[-0.616, 4.849, -14.091], [-8.628, -0.478, -14.099], [-0.545, 2.162, -14.081], [-8.695, 2.163, -14.085], [-3.291, -0.451, -14.101], [-5.959, -0.45, -14.104], [-3.259, 2.16, -14.078], [-5.981, 2.163, -14.079], [-4.615, 0.886, -11.924], [-7.619, 0.883, -11.911], [-1.614, 0.882, -11.903], [-10.677, 0.881, -11.849], [-9.323, -1.782, -11.855], [-3.034, 3.539, -11.8], [-6.188, 3.54, -11.801], [-4.614, 2.657, -10.386], [-7.695, 2.658, -10.386], [-1.533, 2.657, -10.382], [-0.007, 5.324, -10.385], [-9.222, -0.004, -10.386], [-3.079, 0.001, -10.388], [-6.15, 0.001, -10.391], [-9.219, 1.772, -9.755], [-0.008, 1.772, -9.753], [-1.532, 4.442, -9.758], [-7.696, -0.885, -9.76], [-3.08, 1.768, -9.751], [-6.149, 1.767, -9.752], [-4.614, -0.882, -9.762], [-10.765, -0.89, -7.869], [-9.228, 1.775, -7.87], [-1.539, 4.438, -7.872], [-3.076, 1.775, -7.868], [-7.688, -0.889, -7.873], [-4.614, -0.889, -7.875], [-6.152, 1.774, -7.868], [-10.766, 0.887, -7.244], [-9.227, -1.777, -7.244], [-7.69, 0.886, -7.244], [-1.538, 0.887, -7.242], [-3.077, 3.551, -7.245], [-6.152, 3.55, -7.246], [-4.614, 0.887, -7.243], [-1.538, 0.887, -5.348], [-9.227, -1.776, -5.349], [-10.766, 0.888, -5.349], [-6.152, 3.552, -5.35], [-7.69, 0.887, -5.349], [-3.076, 3.552, -5.35], [-4.614, 0.887, -5.349], [-10.765, -0.888, -4.724], [-7.689, -0.888, -4.724], [-9.228, 1.775, -4.724], [-4.614, -0.889, -4.724], [-6.152, 1.776, -4.724], [-1.538, 4.439, -4.724], [-3.076, 1.776, -4.724], [-10.765, -0.888, -2.836], [-7.69, -0.888, -2.836], [-9.227, 1.776, -2.836], [-4.614, -0.888, -2.836], [-6.152, 1.776, -2.836], [-1.538, 4.44, -2.836], [-3.076, 1.776, -2.836], [-9.227, 0.0, -2.205], [-6.152, 0.0, -2.205], [-7.69, 2.664, -2.205], [-3.076, 0.0, -2.205], [-4.614, 2.664, -2.205], [0.0, 0.0, -2.205], [-1.538, 2.664, -2.205], [-9.227, 0.0, -0.312], [-6.152, 0.0, -0.312], [-7.69, 2.664, -0.312], [-3.076, 0.0, -0.312], [-4.614, 2.664, -0.312], [0.0, 0.0, -0.312], [-1.538, 2.664, -0.312], [-10.765, -0.888, 0.312], [-7.69, -0.888, 0.312], [-9.227, 1.776, 0.312], [-4.614, -0.888, 0.312], [-6.152, 1.776, 0.312], [-1.538, 4.44, 0.312], [-3.076, 1.776, 0.312], [-10.765, -0.888, 2.199], [-7.69, -0.888, 2.199], [-9.227, 1.776, 2.199], [-4.614, -0.888, 2.199], [-6.152, 1.776, 2.199], [-1.538, 4.44, 2.199], [-3.076, 1.776, 2.199], [-1.538, 0.888, 2.83], [-9.227, -1.776, 2.83], [-10.765, 0.888, 2.83], [-6.152, 3.552, 2.83], [-7.69, 0.888, 2.83], [-3.076, 3.552, 2.83], [-4.614, 0.888, 2.83], [-1.542, 0.888, 4.721], [-9.226, -1.773, 4.718], [-10.765, 0.891, 4.718], [-6.15, 3.55, 4.725], [-7.684, 0.889, 4.721], [-3.077, 3.55, 4.725], [-4.613, 0.883, 4.727], [-10.769, -0.886, 5.34], [-7.687, -0.887, 5.349], [-9.223, 1.778, 5.34], [-4.613, -0.894, 5.362], [-6.146, 1.775, 5.356], [-1.539, 4.44, 5.349], [-3.08, 1.775, 5.356], [-9.218, 1.778, 7.219], [-0.006, 1.777, 7.219], [-7.688, -0.886, 7.235], [-1.536, 4.442, 7.236], [-3.082, 1.775, 7.246], [-6.142, 1.775, 7.247], [-4.612, -0.897, 7.258], [-10.753, 2.666, 7.849], [-9.237, 0.002, 7.847], [-7.68, 2.664, 7.862], [-1.544, 2.664, 7.862], [-3.076, 0.0, 7.884], [-6.149, 0.0, 7.884], [-4.612, 2.658, 7.915], [-10.736, 2.662, 9.723], [-9.252, -0.002, 9.72], [-7.67, 2.663, 9.744], [-1.553, 2.662, 9.744], [-6.147, -0.011, 9.775], [-3.076, -0.011, 9.775], [-4.612, 2.641, 9.834], [-9.192, 1.764, 10.35], [-0.031, 1.766, 10.351], [-7.729, -0.892, 10.356], [-1.495, 4.435, 10.357], [-6.17, 1.752, 10.444], [-3.053, 1.752, 10.443], [-4.612, -0.89, 10.469], [-9.444, 0.042, 12.25], [-10.544, 2.706, 12.244], [-7.648, 2.697, 12.335], [-1.578, 2.697, 12.34], [-4.612, 2.67, 12.458], [-6.911, 0.069, 12.563], [-2.308, 0.068, 12.565], [-4.61, -0.03, 12.936], [-8.665, -1.306, 14.545], [-0.553, 4.023, 14.543], [-8.64, 1.374, 14.556], [-0.578, 1.376, 14.554], [-5.983, -1.339, 14.663], [-3.236, 3.989, 14.663], [-5.968, 1.407, 14.687], [-3.251, 1.409, 14.684], [-9.952, 0.037, 16.71], [-1.872, 2.703, 16.751], [-4.612, 2.71, 16.692], [-7.347, 2.702, 16.755], [-10.026, 2.702, 16.709], [-1.926, 0.04, 16.723], [-4.606, 0.041, 16.8], [-7.286, 0.037, 16.731], [-8.654, -1.29, 18.864], [-0.566, 1.374, 18.86], [-3.251, 1.381, 18.868], [-5.96, 1.378, 18.874], [-8.654, 1.365, 18.864], [-0.567, 4.031, 18.86], [-3.254, 4.026, 18.869], [-5.961, -1.298, 18.875], [-9.922, 0.039, 21.038], [-1.914, 2.703, 21.037], [-4.673, 2.704, 21.043], [-7.394, 2.703, 21.004], [-10.056, 2.704, 20.977], [-1.914, 0.04, 20.966], [-4.55, 0.041, 20.951], [-7.215, 0.038, 21.022]]}}], "notes_on_the_results": {"notes": ["the chemical potentials given are in the middle of the range that the two crystals allow; the search could add or remove atoms at those, as if from a reservoir, and the interface energy includes what that gained; had the two crystals been their only source, with pure elements left over, the same cells would give about 1.2 J/m², or less if those elements reacted in turn"]}, "run_times": ["structure search with the learned potential PET-MAD, 5 runs (76 to 230 atoms): 413 to 1,428 s each on 16 vCPUs (AMD EPYC).", "r²SCAN relaxation in our DFT code, 2 runs (181 to 230 atoms): 284 to 305 s each on 16 vCPUs (AMD EPYC).", "r²SCAN single point in our DFT code (230 atoms): 996 s on 16 vCPUs (AMD EPYC).", "r²SCAN single point in our DFT code (181 atoms): 175 s on 16 vCPUs (AMD EPYC)."]}